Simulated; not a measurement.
{"formula": "Al4CO4", "space_group": "Cmc2_1", "property": "point defect", "of": {"defect": "N on C's site"}, "method": {"name": "HSE06 supercell at one k-point, with the atoms held where r²SCAN left them after a search in PBEsol, and corrected for its size", "program": "VASP 6.6.1, with our DFT code for the band gap and the permittivities, and pydefect 0.10.1 for the correction", "known_error": "Twenty donors' levels were 0.13 eV from measured ones on average, but the eight deeper than 0.1 eV were 0.3 off and the worst 1.2."}, "notes": ["Charges from +1 to −1 were calculated, in a supercell of 72 atoms whose images lie 10.3 Å apart. There, at one mean-value k-point, away from Γ, VASP relaxed nine defect structures with PBEsol, and then, with r²SCAN, the best at each charge that the defect held. A relaxation stops, often at its first step in the second functional, once it is predicted to gain under 4 meV more in the first or 8 meV in the second, and that gain is counted. One that runs out of steps may have up to 50 meV left. The size correction (after Kumagai and Oba) uses a static permittivity of 5.7 to 6.3 by axis.", "Only the nearest neighbours are listed, so longer bonds may be left out.", "The remaining notes are on the crystal's structure and ground state.", "The gap in r²SCAN is typically 20 to 30% too narrow, by our tests."], "caution": "Some of these results are doubtful; see the notes after them.", "values": {"host_band_gap_eV": 5.18, "stable_charges": [1, 0], "further_charges_may_be_stable": true, "transition_levels": [{"charges": "+1/0", "above_valence_band_eV": null, "below_conduction_band_eV": null}]}, "structure": {"cell": {"a": 5.738, "b": 8.539, "c": 9.095}, "sites": [["Al", "4a", 0, 0.0619, 0], ["Al", "4a", 0, 0.3986, 0.0804], ["Al", "8b", 0.2288, 0.3359, 0.7904], ["C", "4a", 0, 0.1952, 0.1747], ["O", "4a", 0, 0.1952, 0.8448], ["O", "4a", 0, 0.4418, 0.7008], ["O", "8b", 0.2449, 0.0652, 0.4661]], "relaxed_in": "r²SCAN", "starting_structure": "a measured one from the Crystallography Open Database"}, "ground_state": {"method": "r²SCAN", "program": "our DFT code", "energy_above_hull_meV_per_atom": 0, "magnetic_order": "none"}, "notes_on_the_results": {"notes": ["VASP then ran HSE06 on three of the defect's structures and on the perfect cell, with the atoms held. Those are the states that were stable in r²SCAN or might become so, and the hybrid hasn't tested any other charge. The valence-band top is the perfect cell's highest level, moved by r²SCAN's step from its k-point to the true top, and the gap of 5.2 eV is HSE06's by our DFT code.", "As the Fermi level rises through the gap, the defect's charge goes from +1 to 0. (+1/0) isn't settled: at a charge of 0, the study in r²SCAN, with self-interaction taken out, traps its electron, and the hybrid binds it less than that study does, and by under 0.6 eV if at all, on a structure from that study. It isn't known whether the defect can turn negative.", "Counting from the valence-band top, the study from r²SCAN's energies, in the same gap, has (+1/0) at 4.27 eV. That study's energy at a charge of 0 isn't plain r²SCAN's, whose self-interaction tends to spread a carrier. The trapped electron's energy is taken from its orbital, as calculated in the same structure without that carrier. Not all of that study's levels are settled.", "At a charge of +1, it has 4 Al at 1.89 to 1.97 Å, where C had 4 Al at 1.90 to 1.96 Å.", "With self-interaction taken out, the study in r²SCAN traps an electron 0.91 eV from the conduction-band bottom, at a charge of 0. Methods can differ by half an eV or more on such a carrier, even on one structure.", "These further numbers aren't settled. A state at a charge of 0 isn't counted, since a carrier is bound less than in r²SCAN with its self-interaction taken out. If it is counted, then by HSE06's own states, at +1 and 0, (+1/0) lies 0.37 eV below the conduction-band bottom.", "No starting structure put a second electron into the first one's distortion, so a state with two may lie lower than any here, which would deepen its level or add one.", "HSE06 often makes so wide a gap too narrow, by a few tenths of an eV or, in the widest, by over 2 eV, so levels may lie further from one edge or both than is given, and one just inside the true gap may be missed."]}, "run_times": {"this_property": ["Our DFT code, r²SCAN single point (18 atoms, 48 k-points): 21 s on 4 vCPUs (Intel Xeon).", "Our DFT code, HSE06 single point with band energies (18 atoms, 32 k-points, bands at 2 k-points): 55 s on 16 vCPUs (Intel Xeon).", "Our DFT code, r²SCAN single point with band energies (18 atoms, 108 k-points, bands at 4 k-points): 9 s on 4 vCPUs (AMD EPYC).", "Our DFT code, r²SCAN DFPT Γ-point phonons, permittivity and Born charges with their ground state (18 atoms, 48 k-points, further k-points of its own for the field's response): 18 s on 16 vCPUs (AMD EPYC).", "pydefect, finite-size charge corrections, 14 runs: 2 to 4 s each on 4 vCPUs (AMD EPYC), summing to 41 s.", "Its runs, timed or not, include those on the perfect crystal, and the semilocal search for the defect's structures."]}}